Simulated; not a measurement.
{"series": "Ions by the loss of O from the nitrosyl compounds XNO, in the gas", "what_changes": "the group X", "about": "These values are gathered from the members' own records, and the series may have further members that aren't given here. A pair of members is compared in the methods that have both. The methods disagree on it if two put it in opposite orders, each by more than any stated margin, and it's otherwise too close to tell if one is within that margin. Signs are counted likewise. A percentage is null where the mean size is within the margin. Agreement between methods doesn't show that they're right.", "quantities": [{"quantity": "the threshold at 0 K of dissociative attachment, with the electron on what is lost, in eV", "methods_and_checks": ["A threshold is the least energy that an electron has to bring for the parts at rest, with no barrier or resonance calculated, and a negative one means that the step gives out energy. Single points in PySCF, in a triple-zeta basis with diffuse functions (quadruple zeta for CCSD(T)), on ωB97X-D3(BJ) structures, with a shared spin–orbit shift and, unless the value is vertical, zero-point energy. A member may never have been made. Each ion has the lowest form that any start reached. Other isomers weren't searched for, and may lie lower. Thresholds of attachment aren't checked against measurements."], "members": [{"member": "e⁻ + HNO → NH + O⁻", "ωB97M-V": 3.62, "PBE0-D3(BJ)": 3.55, "r²SCAN-D4": 3.43, "B2GP-PLYP-D3(BJ)": 3.48, "CCSD(T)": 3.63}, {"member": "e⁻ + HONO → N(OH) + O⁻", "ωB97M-V": 4.02, "PBE0-D3(BJ)": 3.97, "r²SCAN-D4": 3.92, "B2GP-PLYP-D3(BJ)": 3.93, "CCSD(T)": 4.05}, {"member": "e⁻ + FNO → NF + O⁻", "ωB97M-V": 4.31, "PBE0-D3(BJ)": 4.24, "r²SCAN-D4": 4.26, "B2GP-PLYP-D3(BJ)": 4.24, "CCSD(T)": 4.34}, {"member": "e⁻ + ClNO → NCl + O⁻", "ωB97M-V": 3.8, "PBE0-D3(BJ)": 3.81, "r²SCAN-D4": 3.86, "B2GP-PLYP-D3(BJ)": 3.82, "CCSD(T)": 3.87}, {"member": "e⁻ + BrNO → NBr + O⁻", "ωB97M-V": 3.97, "PBE0-D3(BJ)": 4.02, "r²SCAN-D4": 4.07, "B2GP-PLYP-D3(BJ)": 4.01, "CCSD(T)": 4.03}, {"member": "e⁻ + CF3NO → CF3N + O⁻", "ωB97M-V": 3.58, "PBE0-D3(BJ)": 3.49, "r²SCAN-D4": 3.36, "B2GP-PLYP-D3(BJ)": 3.47, "CCSD(T)": 3.62}], "agreement": {"margin": 0.05, "all methods": {"on_each_member's_sign": {"agree": 6, "disagree": 0}, "on_each_pair's_order": {"agree": 13, "disagree": 0, "too_close_to_tell": 2}}, "PBE0-D3(BJ) against ωB97M-V": {"on_each_member's_sign": {"agree": 6, "disagree": 0}, "on_each_pair's_order": {"agree": 13, "disagree": 0, "too_close_to_tell": 2}, "mean_difference": -0.0367, "mean_absolute_difference_as_percent_of_the_mean_size": 1.5, "mean_absolute_difference_in_changes_between_members_as_percent_of_their_mean_size": 19.1}, "r²SCAN-D4 against ωB97M-V": {"on_each_member's_sign": {"agree": 6, "disagree": 0}, "on_each_pair's_order": {"agree": 13, "disagree": 0, "too_close_to_tell": 2}, "mean_difference": -0.0667, "mean_absolute_difference_as_percent_of_the_mean_size": 3.1, "mean_absolute_difference_in_changes_between_members_as_percent_of_their_mean_size": 47.8}, "B2GP-PLYP-D3(BJ) against ωB97M-V": {"on_each_member's_sign": {"agree": 6, "disagree": 0}, "on_each_pair's_order": {"agree": 13, "disagree": 0, "too_close_to_tell": 2}, "mean_difference": -0.0583, "mean_absolute_difference_as_percent_of_the_mean_size": 2.0, "mean_absolute_difference_in_changes_between_members_as_percent_of_their_mean_size": 26.1}, "CCSD(T) against ωB97M-V": {"on_each_member's_sign": {"agree": 6, "disagree": 0}, "on_each_pair's_order": {"agree": 13, "disagree": 0, "too_close_to_tell": 2}, "mean_difference": 0.04, "mean_absolute_difference_as_percent_of_the_mean_size": 1.0, "mean_absolute_difference_in_changes_between_members_as_percent_of_their_mean_size": 8.0}}}, {"quantity": "the threshold at 0 K of dissociative ionisation, in eV", "methods_and_checks": ["A threshold is the least energy that an electron has to bring for the parts at rest, with no barrier or resonance calculated, and a negative one means that the step gives out energy. Single points in PySCF, in a triple-zeta basis with diffuse functions (quadruple zeta for CCSD(T)), on ωB97X-D3(BJ) structures, with a shared spin–orbit shift and, unless the value is vertical, zero-point energy. A member may never have been made. Each ion has the lowest form that any start reached. Other isomers weren't searched for, and may lie lower. The check that follows covers only the members that are marked as within it. On 16 measured thresholds of dissociative ionisation (of halomethanes, three hydrides and three carbonyls), ωB97M-V is off by a mean of 0.25 eV (2.1%), which passes the limit of 3% that was set beforehand, as do its trends."], "members": [{"member": "e⁻ + HNO → NH⁺ + O + 2 e⁻", "note": "The methods disagree on the spin of NH⁺: the quartet is lower in PBE0-D3(BJ) and r²SCAN-D4, by up to 0.21 eV. The relaxed NH⁺ is taken as the doublet in every method. In the reference determinant of CCSD(T), NH⁺ is a mixture of spins (⟨S²⟩ is 1.07, against 0.75 for a pure doublet), which makes CCSD(T) less sure.", "ωB97M-V": 18.54, "PBE0-D3(BJ)": 18.62, "r²SCAN-D4": 18.55, "B2GP-PLYP-D3(BJ)": 18.38, "CCSD(T)": 18.51}, {"member": "e⁻ + HONO → N(OH)⁺ + O + 2 e⁻", "note": "It's within the check.", "ωB97M-V": 15.23, "PBE0-D3(BJ)": 15.23, "r²SCAN-D4": 15.35, "B2GP-PLYP-D3(BJ)": 15.12, "CCSD(T)": 15.19}, {"member": "e⁻ + FNO → NF⁺ + O + 2 e⁻", "ωB97M-V": 17.97, "PBE0-D3(BJ)": 17.99, "r²SCAN-D4": 18.2, "B2GP-PLYP-D3(BJ)": 17.91, "CCSD(T)": 17.93}, {"member": "e⁻ + ClNO → NCl⁺ + O + 2 e⁻", "ωB97M-V": 16.08, "PBE0-D3(BJ)": 16.18, "r²SCAN-D4": 16.38, "B2GP-PLYP-D3(BJ)": 16.04, "CCSD(T)": 16.03}, {"member": "e⁻ + BrNO → NBr⁺ + O + 2 e⁻", "note": "In the reference determinant of B2GP-PLYP-D3(BJ), NBr⁺ is a mixture of spins (⟨S²⟩ is 1.01, against 0.75 for a pure doublet), which makes B2GP-PLYP-D3(BJ) less sure.", "ωB97M-V": 15.91, "PBE0-D3(BJ)": 16.0, "r²SCAN-D4": 16.18, "B2GP-PLYP-D3(BJ)": 16.0, "CCSD(T)": 15.77}, {"member": "e⁻ + CF3NO → CF3N⁺ (rearranged) + O + 2 e⁻", "note": "CF3N⁺ has 1 stretched or broken C–F bond (2.17 Å) and 1 new N–F contact at a bonding distance (1.30 Å). So this value isn't comparable with an intact ion's.", "ωB97M-V": 16.12, "PBE0-D3(BJ)": 15.95, "r²SCAN-D4": 15.9, "B2GP-PLYP-D3(BJ)": 16.15, "CCSD(T)": 16.37}], "agreement": {"margin": 0.05, "all methods": {"on_each_member's_sign": {"agree": 6, "disagree": 0}, "on_each_pair's_order": {"agree": 12, "disagree": 2, "too_close_to_tell": 1}}, "PBE0-D3(BJ) against ωB97M-V": {"on_each_member's_sign": {"agree": 6, "disagree": 0}, "on_each_pair's_order": {"agree": 13, "disagree": 0, "too_close_to_tell": 2}, "mean_difference": 0.02, "mean_absolute_difference_as_percent_of_the_mean_size": 0.5, "mean_absolute_difference_in_changes_between_members_as_percent_of_their_mean_size": 7.4}, "r²SCAN-D4 against ωB97M-V": {"on_each_member's_sign": {"agree": 6, "disagree": 0}, "on_each_pair's_order": {"agree": 13, "disagree": 1, "too_close_to_tell": 1}, "mean_difference": 0.118, "mean_absolute_difference_as_percent_of_the_mean_size": 1.2, "mean_absolute_difference_in_changes_between_members_as_percent_of_their_mean_size": 15.3}, "B2GP-PLYP-D3(BJ) against ωB97M-V": {"on_each_member's_sign": {"agree": 6, "disagree": 0}, "on_each_pair's_order": {"agree": 13, "disagree": 0, "too_close_to_tell": 2}, "mean_difference": -0.0417, "mean_absolute_difference_as_percent_of_the_mean_size": 0.5, "mean_absolute_difference_in_changes_between_members_as_percent_of_their_mean_size": 7.4}, "CCSD(T) against ωB97M-V": {"on_each_member's_sign": {"agree": 6, "disagree": 0}, "on_each_pair's_order": {"agree": 14, "disagree": 0, "too_close_to_tell": 1}, "mean_difference": -0.00833, "mean_absolute_difference_as_percent_of_the_mean_size": 0.6, "mean_absolute_difference_in_changes_between_members_as_percent_of_their_mean_size": 8.8}}}, {"quantity": "the threshold at 0 K of dissociative attachment, with the electron on what remains, in eV", "methods_and_checks": ["A threshold is the least energy that an electron has to bring for the parts at rest, with no barrier or resonance calculated, and a negative one means that the step gives out energy. Single points in PySCF, in a triple-zeta basis with diffuse functions (quadruple zeta for CCSD(T)), on ωB97X-D3(BJ) structures, with a shared spin–orbit shift and, unless the value is vertical, zero-point energy. A member may never have been made. Each ion has the lowest form that any start reached. Other isomers weren't searched for, and may lie lower. Thresholds of attachment aren't checked against measurements."], "members": [{"member": "e⁻ + HNO → NH⁻ + O", "ωB97M-V": 4.78, "PBE0-D3(BJ)": 4.69, "r²SCAN-D4": 4.62, "B2GP-PLYP-D3(BJ)": 4.62, "CCSD(T)": 4.72}, {"member": "e⁻ + HONO → N(OH)⁻ + O", "ωB97M-V": 5.65, "PBE0-D3(BJ)": 5.66, "r²SCAN-D4": 5.68, "B2GP-PLYP-D3(BJ)": 5.54, "CCSD(T)": 5.59}, {"member": "e⁻ + FNO → NF⁻ + O", "ωB97M-V": 5.53, "PBE0-D3(BJ)": 5.52, "r²SCAN-D4": 5.65, "B2GP-PLYP-D3(BJ)": 5.46, "CCSD(T)": 5.53}, {"member": "e⁻ + ClNO → NCl⁻ + O", "note": "In ωB97M-V the form found of NCl⁻ lies 0.07 eV above N and Cl⁻, so it's at best metastable, and a loose complex of those would be lower.", "ωB97M-V": 4.59, "PBE0-D3(BJ)": 4.61, "r²SCAN-D4": 4.8, "B2GP-PLYP-D3(BJ)": 4.57, "CCSD(T)": 4.6}, {"member": "e⁻ + BrNO → NBr⁻ (as loosely held pieces) + O", "note": "NBr⁻ has 1 stretched or broken N–Br bond (2.95 Å). Without the long bond, its pieces are N (Hirshfeld charge -0.15) and Br (Hirshfeld charge -0.85). So this value isn't comparable with an intact ion's. CCSD(T) is unsure, since its triples move it by 0.62 eV for this value.", "ωB97M-V": 4.19, "PBE0-D3(BJ)": 4.3, "r²SCAN-D4": 4.41, "B2GP-PLYP-D3(BJ)": 4.11, "CCSD(T)": 4.11}, {"member": "e⁻ + CF3NO → CF3N⁻ + O", "ωB97M-V": 2.65, "PBE0-D3(BJ)": 2.56, "r²SCAN-D4": 2.45, "B2GP-PLYP-D3(BJ)": 2.49, "CCSD(T)": 2.69}], "agreement": {"margin": 0.05, "all methods": {"on_each_member's_sign": {"agree": 6, "disagree": 0}, "on_each_pair's_order": {"agree": 13, "disagree": 1, "too_close_to_tell": 1}}, "PBE0-D3(BJ) against ωB97M-V": {"on_each_member's_sign": {"agree": 6, "disagree": 0}, "on_each_pair's_order": {"agree": 15, "disagree": 0}, "mean_difference": -0.00833, "mean_absolute_difference_as_percent_of_the_mean_size": 1.2, "mean_absolute_difference_in_changes_between_members_as_percent_of_their_mean_size": 7.0}, "r²SCAN-D4 against ωB97M-V": {"on_each_member's_sign": {"agree": 6, "disagree": 0}, "on_each_pair's_order": {"agree": 13, "disagree": 1, "too_close_to_tell": 1}, "mean_difference": 0.0367, "mean_absolute_difference_as_percent_of_the_mean_size": 3.4, "mean_absolute_difference_in_changes_between_members_as_percent_of_their_mean_size": 17.2}, "B2GP-PLYP-D3(BJ) against ωB97M-V": {"on_each_member's_sign": {"agree": 6, "disagree": 0}, "on_each_pair's_order": {"agree": 14, "disagree": 0, "too_close_to_tell": 1}, "mean_difference": -0.1, "mean_absolute_difference_as_percent_of_the_mean_size": 2.2, "mean_absolute_difference_in_changes_between_members_as_percent_of_their_mean_size": 5.2}, "CCSD(T) against ωB97M-V": {"on_each_member's_sign": {"agree": 6, "disagree": 0}, "on_each_pair's_order": {"agree": 15, "disagree": 0}, "mean_difference": -0.025, "mean_absolute_difference_as_percent_of_the_mean_size": 0.9, "mean_absolute_difference_in_changes_between_members_as_percent_of_their_mean_size": 4.5}}}]}